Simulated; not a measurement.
{"formula": "RhPt12Sn3", "space_group": "P4/mmm", "property": "electric field gradients and quadrupole couplings", "method": {"name": "r²SCAN", "program": "dft", "known_error": "In our tests on 74 crystals, none a known magnet or with a U, 83 quadrupole couplings lay typically 10% from the measured ones, but small ones can be far off, and in four salts with nearly degenerate d orbitals Fe's Mössbauer splittings were mostly 1.6 to 3 times too large."}, "notes": ["Spin–orbit coupling is left out, which can move the gradients at and beside Pt and Sn. In our tests it moved some heavy elements' by next to nothing, and Bi's in Bi₂Se₃ by over half.", "The gradients are those of the magnetic state, whose order, uneven filling of the orbitals or slight distortion can give a site a gradient or an asymmetry that the structure's symmetry forbids.", "The remaining notes are on the crystal's structure and ground state.", "A non-collinear magnetic order, of which none was calculated, may be lower.", "The magnetic orders were compared without spin–orbit coupling, which is strong on Rh, and can change which is lowest.", "r²SCAN can give a metal moments that are too large, or that the real one lacks, and can choose the wrong order."], "caution": "Some of these results are doubtful; see the notes after them.", "structure": {"cell": {"a": 3.994, "c": 16.059}, "sites": [["Rh", "1a", 0, 0, 0], ["Pt", "1c", 0.5, 0.5, 0], ["Pt", "1d", 0.5, 0.5, 0.5], ["Pt", "2h", 0.5, 0.5, 0.248], ["Pt", "4i", 0, 0.5, 0.1203], ["Pt", "4i", 0, 0.5, 0.3735], ["Sn", "1b", 0, 0, 0.5], ["Sn", "2g", 0, 0, 0.2446]], "relaxed_in": "r²SCAN", "starting_structure": "a calculated one from the Alexandria database"}, "values": {"sites": null}, "ground_state": {"method": "r²SCAN", "program": "dft", "energy_above_hull_meV_per_atom": 35, "magnetic_order": "ferromagnetic"}, "notes_on_the_results": {"notes": ["The gradients are for atoms at rest. Vzz is the tensor's principal value of largest size, in 10²¹ V/m², and η its asymmetry. A site's number counts its element's sites in the structure's order. None is given as a value, since a gradient at Pt didn't settle.", "The gradient at Pt1 didn't settle, since its Vzz of about +0.30 changes by 0.22 on a coarser mesh of k-points.", "At Pt2, Vzz = −18.5 along c and η = 0.", "At Pt3, Vzz = −17.6 along c and η = 0.", "At Pt4, Vzz = −8.66 at right angles to c and η = 0.10.", "At Pt5, Vzz = −18.0 at right angles to c and η = 0.07.", "By Löwdin's projections, Pt2's d orbitals hold 9.08 electrons, and dxy + dx²−y² − (dxz + dyz)/2 − dz² is +0.01, with z along the axis of Vzz; Pt3's d orbitals hold 9.07 electrons, and dxy + dx²−y² − (dxz + dyz)/2 − dz² is +0.01, with z along the axis of Vzz; Pt5's d orbitals hold 9.06 electrons, and dxy + dx²−y² − (dxz + dyz)/2 − dz² is +0.02, with z along the axis of Vzz. These counts move charge from anions to cations, so they compare only between sites with like neighbours, and to about 0.03 electron. A positive imbalance makes Vzz more positive, but uneven p orbitals, which aren't counted, often outweigh it.", "Vzz at other sites: Rh +0.48, Sn1 +0.64, Sn2 −0.44. Vzz at Rh is unsure, since it changes much with the k-points.", "At another element's site that isn't called unsure, a coarser mesh of k-points may change the gradient by up to a quarter, or by 0.04 × 10²¹ V/m² where it is small."]}, "run_times": {"this_property": ["r²SCAN single point with electric field gradients, 2 runs (16 atoms, spin-polarised, 800 eV cutoff): 83 s (324 k-points) and 3.7 min (726 k-points) on 16 vCPUs (Intel Xeon).", "r²SCAN single point (16 atoms, 972 k-points, spin-polarised): 2.6 min on 16 vCPUs (Intel Xeon).", "Together these used 2.0 vCPU-hours."]}}